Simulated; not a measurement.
{"formula": "Mn3V(PO4)6", "space_group": "R3", "property": "orbital make-up of the electronic states", "method": {"name": "r²SCAN+U (U = 1.7 eV on Mn and 1 eV on V), with Löwdin's projections of the states", "program": "our DFT code", "known_error": "In our tests on eleven compounds of Cr to Ni, VASP's U, which acts on other orbitals than our DFT code's, gave the d states 1 to 9 points more of the valence edge, in one made the lowest empty state another band's, and moved the d states' centre up by up to 0.4 eV and the anion's p down by up to 0.6 in the five where those were compared, while another choice of orbitals often changes a share by 10 to 60% of itself."}, "notes": ["Our DFT code projects the states on free atoms' orbitals, made orthogonal by Löwdin's method, and our own script averages over energy, so counts and shares are approximate.", "A shell's centre is the mean energy of the middle 80% of its filled states, over all its element's atoms, and its marks are the means around their 10% and 90% points. Its count includes its share of the bonds, so a formally empty shell has one too.", "What a shell has below the lowest energy that is counted, as in the 2s bands of N, O and F, is left out, so its count can be short.", "Energies are from the Fermi level, and states are counted down to −12 eV. A shell may have gaps between its marks, so its centre is a mean and needn't be a level. Weight in a distant band can pull a mark far out, and the centre too.", "The U lowers the filled states of the shell that it acts on and raises the empty ones, so these figures depend on its size.", "Densities of states are of both spins, and are converged to about 5%, except beside narrow peaks and in dips. Those at the Fermi level are averaged over about 0.1 eV, so beside a steep edge they take in its tail.", "The rest of the states lies in shells that aren't named, such as most elements' outer s, or in no orbital, as between the atoms. Most metals' empty p shells aren't projected on, so their neighbours' counts and shares take in part of that weight.", "The remaining notes are on the crystal's structure and ground state.", "r²SCAN+U can choose the wrong magnetic order, or give one to a crystal that really has none."], "caution": "The crystal's structure or ground state is in some doubt; see the notes after the results.", "values": {"filled_shells": {"Mn 3d": {"electrons_per_atom": 4.7, "centre_eV": -4.2, "lower_mark_eV": -6.6, "upper_mark_eV": -1.2}, "V 3d": {"electrons_per_atom": 2.8, "centre_eV": -4.28, "lower_mark_eV": -7.8, "upper_mark_eV": -1.2}, "P 3p": {"electrons_per_atom": 1.0, "centre_eV": -5.14, "lower_mark_eV": -6.7, "upper_mark_eV": -2.1}, "O 2p": {"electrons_per_atom": 4.9, "centre_eV": -2.95, "lower_mark_eV": -6.8, "upper_mark_eV": -0.5}}, "states_at_the_fermi_level_per_eV_per_atom": 0.39, "mean_states_per_eV_per_atom_in_ranges_from_the_fermi_level": {"−1.5 to 0 eV": 0.74, "−0.3 to 0 eV": 0.73, "0 to 0.3 eV": 0.098, "0 to 1.5 eV": 0.02}, "shares_at_the_fermi_level_percent": {"O 2p": 96, "Mn 3d": 2, "the rest": 1}, "states_at_the_fermi_level_per_eV_per_atom_of_its_element": {"Mn 3d": 0.1, "V 3d": 0.027, "P 3p": 0.004, "O 2p": 0.52}}, "structure": {"cell": {"a": 8.129, "c": 21.41}, "sites": [["Mn", "3a", 0, 0, 0], ["Mn", "3a", 0, 0, 0.2139], ["Mn", "3a", 0, 0, 0.5069], ["V", "3a", 0, 0, 0.7212], ["P", "9b", 0.0015, 0.2858, 0.6087], ["P", "9b", 0.0026, 0.7211, 0.1108], ["O", "9b", -0.019, 0.8076, 0.7704], ["O", "9b", 0.0884, 0.2207, 0.264], ["O", "9b", 0.0822, 0.2172, 0.5562], ["O", "9b", 0.0065, 0.8134, 0.0487], ["O", "9b", 0.1985, 0.7473, 0.8304], ["O", "9b", 0.1478, 0.4798, 0.3366], ["O", "9b", 0.1374, 0.4991, 0.6141], ["O", "9b", 0.2016, 0.7549, 0.1229]], "relaxed_in": "r²SCAN+U (U = 1.7 eV on Mn and 1 eV on V)", "starting_structure": "a calculated one from the Materials Project"}, "ground_state": {"method": "r²SCAN+U", "program": "our DFT code", "energy_above_hull_meV_per_atom": 56, "magnetic_order": "ferrimagnetic", "kind_of_order_is_decided_in_this_method": false}, "notes_on_the_results": {"notes": ["Within 1.5 eV of the Fermi level the density of states, per eV and atom and averaged over about 0.1 eV, is highest (0.93) at −0.65 eV. It stays above half of that from −1.18 to −0.03 eV. Within 1.5 eV of the Fermi level it is lowest (0.000) at +0.95 eV.", "The remaining notes are on the crystal's structure and ground state.", "The crystal's relaxation moved far from the starting structure.", "The magnetic order is undecided, since the lowest states are too close to rank with confidence.", "The electrons with a U may settle in several states, and this is the lowest that a search found in this cell.", "The ground state's Fermi level lies less than 0.1 eV below a gap of about 1.8 eV, with 1 hole between them for every 34 atoms. A functional without exact exchange, or a high symmetry, can spread out a carrier that the real crystal traps.", "The crystal comes out as a metal with its U, which suits insulators: a U favours moments, and an order of charges or orbitals that would open a gap can be missed."]}, "run_times": {"this_property": ["Our DFT code, r²SCAN+U single point with density of states (34 atoms, 180 k-points, 900-point k-mesh for the density of states, spin-polarised): 18 min on 16 vCPUs (AMD EPYC)."]}}